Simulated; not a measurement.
{"formula": "Ba3Sr6Ag", "space_group": "P2_1/m", "property": "magnetic ground state among collinear orders", "method": {"name": "r²SCAN", "program": "dft", "known_error": "On metals with no moment on V to Ni or in an f shell in our tests, it told rightly whether a magnet has a net moment or is an antiferromagnet in 4 of 7, gave moments to 7 of 18 that have no magnetic order, and made weak magnets' moments several times too large. Its competing phases and elements may have used any of our builds. Put on one zero, their energies agreed within 0.13 meV per atom in nine of ten, but about one magnetic run in fifty ended in another state."}, "notes": ["The moments are spins alone, and a site's is that within a sphere whose radius is about 0.4 of its atom's shortest bond.", "A label such as Ba1 counts that element's sites, in the structure's order."], "caution": "Some of these results are doubtful; see the notes after them.", "structure": {"cell": {"a": 14.684, "b": 4.309, "c": 18.495, "beta": 111.86}, "sites": [["Ba", "2e", 0.0215, 0.25, 0.1731], ["Ba", "2e", 0.5644, 0.25, 0.9232], ["Ba", "2e", 0.6243, 0.25, 0.4956], ["Sr", "2e", 0.1385, 0.25, 0.5752], ["Sr", "2e", 0.2309, 0.25, 0.8512], ["Sr", "2e", 0.3338, 0.25, 0.2731], ["Sr", "2e", 0.6321, 0.25, 0.2727], ["Sr", "2e", 0.8498, 0.25, 0.9546], ["Sr", "2e", 0.9118, 0.25, 0.6338], ["Ag", "2e", 0.8919, 0.25, 0.2968]], "relaxed_in": "r²SCAN", "starting_structure": "a calculated one from the Alexandria database"}, "values": {"magnetic_order": "antiferromagnetic", "kind_of_order_is_decided_in_this_method": true, "net_moment_μB_per_formula_unit": 0.0, "site_moments_μB": {"Ba1": [0.06, -0.06], "Ba2": [0.05, -0.05], "Ba3": [0.16, -0.16], "Sr3": [0.04, -0.04]}}, "ground_state": {"method": "r²SCAN", "program": "dft", "energy_above_hull_meV_per_atom": 69}, "notes_on_the_results": {"notes": ["By their coarse meshes of k-points, the list's energies can be several meV off.", "Spins are parallel out to 8.62 Å, and opposed in all of the Ba3–Ba3 pairs at 11.18 Å and in none at 11.40 Å. The spins form (1 0 −1) layers 3.4 to 9.9 Å apart, two up and two down. DFT often gives a metal weak moments that the real one lacks, so this one's may not be real.", "This is the lowest state found from 18 collinear starts. The list's distances and energies, per magnetic atom, are from rougher runs with fewer k-points, on one structure close to the final one. With the two compared states relaxed and with the full k-points, this state lies 35 meV per magnetic atom below parallel spins. The list leaves out further states, from +9.2 up. The atoms that count as magnetic here are 1/3 of the Ba."]}}